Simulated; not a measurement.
{"formula": "KCaPS4", "space_group": "P2_1/m", "property": "refractive index and optical absorption", "method": {"name": "r²SCAN+rVV10 by independent particles, moved to HSE06's gap, without excitons, local fields, phonons or spin–orbit coupling", "program": "dft", "known_error": "In our tests on 54 crystals with direct gaps over 1.2 eV, it missed the refractive index measured below the gap by 3% on average, while Abbe numbers were about a quarter too high, and absorption near the edge was often only half the measured."}, "notes": ["The onsets share the error of HSE06's gap. In our tests on 150 semiconductors to which it gave 1 to 4 eV, HSE06 missed the measured gap by 0.3 eV on average, and was up to about 1 eV too narrow in ionic ones.", "Coordinates of k are in the reciprocal axes of the conventional cell.", "The remaining notes are on the crystal's structure and ground state.", "The gap in r²SCAN+rVV10 is typically 20 to 30% too narrow, by our tests."], "structure": {"cell": {"a": 6.433, "b": 6.567, "c": 8.449, "beta": 107.5}, "sites": [["K", "2e", 0.2263, 0.25, 0.4329], ["Ca", "2e", 0.2668, 0.25, 0.9498], ["P", "2e", 0.7085, 0.25, 0.815], ["S", "2e", 0.8899, 0.25, 0.0592], ["S", "2e", 0.9, 0.25, 0.662], ["S", "4f", 0.4952, 0.5033, 0.2288]], "relaxed_in": "r²SCAN+rVV10", "starting_structure": "a calculated one from the Alexandria database"}, "values": {"refractive_index_at_long_wavelengths": 2.07, "electronic_permittivity": 4.29, "refractive_index_at_589_nm": 2.14, "refractive_index_at_589_nm_by_polarisation": {"at 35° from c": 2.11, "along b": 2.14, "at 17° from a": 2.17}, "birefringence_at_long_wavelengths": 0.053, "birefringence_at_589_nm": 0.063, "abbe_number": 23, "onset_of_direct_absorption_at_1_per_μm_eV": 4.17, "onset_above_band_gap_eV": 0.43, "onset_of_direct_absorption_at_10_per_μm_eV": 4.66, "direct_absorption_at_589_nm_per_μm": 0, "efficiency_of_an_ideal_solar_cell_0.5_μm_thick_by_direct_absorption_percent": 0.0}, "ground_state": {"method": "r²SCAN+rVV10", "program": "dft", "energy_above_hull_meV_per_atom": 0, "magnetic_order": "none"}, "notes_on_the_results": {"notes": ["Every transition is moved up by 0.75 eV, which makes the least direct gap 3.81 eV, as in HSE06. The band gap in HSE06 is 3.74 eV, and without phonons nothing is absorbed between the two.", "The transition across r²SCAN+rVV10's least direct gap, at the zone-boundary point k = (0.5, 0, 0), is weak: its Kane energy 2|p|²/m is 0.01 eV, as a mean over polarisations. The first transition at that point whose mean Kane energy is 1 eV or more lies 1.24 eV higher.", "Direct absorption that is under 1 per μm, but can still matter in a thick piece, begins at the least direct gap of 3.81 eV.", "Some polarisation reaches 1 per μm at 4.10 eV, and at 4.34 eV all of them do, a spread of 0.23 eV. The first polarisation lies along b and the last at 44° from c, 90° apart.", "Up to 11 eV, the mean ε₂, smoothed by 0.1 eV, has peaks of 7.1 at 7.3 eV and 7.3 at 8.9 eV."]}, "run_times": {"this_property": ["HSE06 single point with band energies (14 atoms, 3×3×3 k-mesh, bands at 5 k-points): 17 s on 16 vCPUs (Intel Xeon).", "r²SCAN+rVV10 single point with independent-particle optics (14 atoms, 60 k-points, 121 bands, k·p interpolation between the k-points): 82 s on 4 vCPUs (Intel Xeon).", "r²SCAN+rVV10 single point with independent-particle optics (14 atoms, 60 k-points, 1 k-point for the optics, 38 empty bands): 34 s on 4 vCPUs (Intel Xeon).", "Together these used 12 vCPU-minutes."]}}